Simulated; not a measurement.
{"formula": "ScHfFeIr", "space_group": "F-43m", "property": "Bader charges", "method": {"name": "r²SCAN, with Bader's analysis of the density", "program": "our DFT code", "known_error": "In our tests on over 100 crystals, our DFT code's and VASP's mean charges of an element differed by 0.01 e in the median, and by about 0.3 e at most, in perchlorates, where our DFT code's match a calculation with all the electrons."}, "notes": ["A Bader charge is not an oxidation state: in a salt it's usually smaller, and in an alloy it also counts how the atoms share the space.", "Our own script averages the atoms' charges, and gives any maximum of the density on a bond between two like atoms of a non-metal or metalloid to those atoms.", "Electrons between the atoms, as in an electride, count as an atom's unless the density has a maximum there.", "The values leave out spin–orbit coupling.", "The remaining notes are on the crystal's structure and ground state.", "r²SCAN puts the magnetic metals Cr, Fe and Co too low in energy beside many of their compounds, so one that has been made can seem unstable, most of all where that element is among its competing phases.", "r²SCAN can give a metal moments that are too large, or that the real one lacks, and can choose the wrong order."], "caution": "The crystal's structure or ground state is in some doubt; see the notes after the results.", "values": {"mean_charges_e": {"Sc": 1.54, "Hf": 1.52, "Fe": -0.73, "Ir": -2.33}, "mean_basin_volumes_Å3": {"Sc": 9.8, "Hf": 13.4, "Fe": 16.3, "Ir": 25.6}}, "structure": {"cell": {"a": 6.383}, "sites": [["Sc", "4a", 0, 0, 0], ["Hf", "4b", 0.5, 0.5, 0.5], ["Fe", "4c", 0.25, 0.25, 0.25], ["Ir", "4d", 0.75, 0.75, 0.75]], "relaxed_in": "r²SCAN", "starting_structure": "a calculated one from the Alexandria database"}, "ground_state": {"method": "r²SCAN", "program": "our DFT code", "energy_above_hull_meV_per_atom": 86, "magnetic_order": "antiferromagnetic"}, "notes_on_the_results": {"notes": ["The remaining notes are on the crystal's structure and ground state.", "In its magnetic order, a distortion strains the crystal by up to 0.5%, which is averaged out in the structure that is given."]}, "run_times": {"this_property": ["Our DFT code, r²SCAN single point with Bader charges (8 atoms, 640 k-points, spin-polarised): 2.0 min on 4 vCPUs (AMD EPYC)."]}}